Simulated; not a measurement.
{"formula": "Ba2Zn3In4Ga", "space_group": "P-4m2", "property": "orbital make-up of the electronic states", "method": {"name": "r²SCAN, with Löwdin's projections of the states", "program": "our DFT code", "known_error": "In our tests on 61 crystals, our DFT code and VASP agreed within 0.05 eV on a centre and 1 point on a share nine times in ten, but another choice of orbitals often changes a share by 10 to 60% of itself, and typically moves a centre by 0.1 eV, or by 0.3 for an early metal's d and 0.7 for a metal's p."}, "notes": ["Our DFT code projects the states on free atoms' orbitals, made orthogonal by Löwdin's method, and our own script averages over energy, so counts and shares are approximate.", "A shell's centre is the mean energy of the middle 80% of its filled states, over all its element's atoms, and its marks are the means around their 10% and 90% points. Its count includes its share of the bonds, so a formally empty shell has one too.", "In our tests against measurement (in arXiv:1505.05245 and arXiv:2007.11150), r²SCAN put the d states of Zn and Cd 1.6 to 3.2 eV too high.", "Energies are from the Fermi level, and states are counted down to −17 eV. A shell may have gaps between its marks, so its centre is a mean and needn't be a level. Weight in a distant band can pull a mark far out, and the centre too.", "Densities of states are of both spins, and are converged to about 5%, except beside narrow peaks and in dips. Those at the Fermi level are averaged over about 0.1 eV, so beside a steep edge they take in its tail.", "The rest of the states lies in shells that aren't named, such as most elements' outer s, or in no orbital, as between the atoms. Most metals' empty p shells aren't projected on, so their neighbours' counts and shares take in part of that weight.", "The empty d shell of Ba is projected on for the shares, and not for the counts.", "The d shell of Ba is wide enough to take in part of the neighbours' states, so its weight at the Fermi level can be too high.", "These states are calculated without spin–orbit coupling, which would split Ba 5p and In 5p."], "values": {"filled_shells": {"Ba 5p": {"electrons_per_atom": 6.0, "centre_eV": -13.66, "lower_mark_eV": -13.8, "upper_mark_eV": -13.1}, "Zn 3d": {"electrons_per_atom": 10.0, "centre_eV": -7.37, "lower_mark_eV": -7.6, "upper_mark_eV": -7.2}, "In 5s": {"electrons_per_atom": 1.4, "centre_eV": -5.4, "lower_mark_eV": -8.2, "upper_mark_eV": -2.0}, "In 5p": {"electrons_per_atom": 2.8, "centre_eV": -2.34, "lower_mark_eV": -7.0, "upper_mark_eV": -0.4}, "Ga 4s": {"electrons_per_atom": 1.2, "centre_eV": -6.22, "lower_mark_eV": -8.6, "upper_mark_eV": -2.5}, "Ga 4p": {"electrons_per_atom": 2.4, "centre_eV": -2.93, "lower_mark_eV": -7.5, "upper_mark_eV": -0.6}}, "states_at_the_fermi_level_per_eV_per_atom": 0.34, "mean_states_per_eV_per_atom_in_ranges_from_the_fermi_level": {"−1.5 to 0 eV": 0.51, "−0.3 to 0 eV": 0.4, "0 to 0.3 eV": 0.38, "0 to 1.5 eV": 0.28}, "shares_at_the_fermi_level_percent": {"In 5p": 50, "Ba 5d": 26, "Ga 4p": 6, "In 5s": 5, "Ga 4s": 1, "Zn 3d": 1, "the rest": 12}, "states_at_the_fermi_level_per_eV_per_atom_of_its_element": {"Ba 5d": 0.44, "Zn 3d": 0.009, "In 5s": 0.04, "In 5p": 0.43, "Ga 4s": 0.034, "Ga 4p": 0.22}}, "structure": {"cell": {"a": 4.711, "c": 11.551}, "sites": [["Ba", "2g", 0, 0.5, 0.2435], ["Zn", "1a", 0, 0, 0], ["Zn", "2g", 0, 0.5, 0.6355], ["In", "1c", 0.5, 0.5, 0.5], ["In", "1d", 0, 0, 0.5], ["In", "2g", 0, 0.5, 0.8716], ["Ga", "1b", 0.5, 0.5, 0]], "relaxed_in": "r²SCAN", "starting_structure": "a calculated one from the Alexandria database"}, "ground_state": {"method": "r²SCAN", "program": "our DFT code", "energy_above_hull_meV_per_atom": 38, "magnetic_order": "none"}, "notes_on_the_results": {"notes": ["Within 1.5 eV of the Fermi level the density of states, per eV and atom and averaged over about 0.1 eV, is highest (0.65) at −0.85 eV. It stays above half of that from −2.08 to +0.42 eV, which reaches beyond those 1.5 eV. Within 1.5 eV of the Fermi level it is lowest (0.20) at +0.95 eV."]}, "run_times": {"this_property": ["Our DFT code, r²SCAN single point with density of states, 2 runs (10 atoms, 192 k-points, 1,176-point k-mesh for the density of states): 35 to 39 s each on 16 vCPUs (AMD EPYC).", "Of these, the runs added for the analysis of the shells (methods run: r²SCAN) used 10 vCPU-minutes.", "Of these, the runs added for the analysis of the Fermi level (methods run: r²SCAN) used 9.3 vCPU-minutes.", "A calculation may also rest on runs that weren't added for it."]}}